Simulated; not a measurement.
{"formula": "CsFeIO6", "space_group": "P312", "property": "effective masses", "method": {"name": "r²SCAN without spin–orbit coupling or phonons, as the bare bands' conductivity masses, averaged over each edge's carriers at 300 K", "program": "The DFT code and BoltzTraP2 26.3.1"}, "notes": ["A carrier's mass is the harmonic mean over directions.", "The distance to the next band is the least at one k-point, among the states within 0.1 eV of the edge.", "The masses are averaged over magnetic domains.", "The moments are held in their order, which a real crystal may have lost at 300 K. Another order, even of nearly the same energy, can halve or double a heavy mass.", "Values are capped at 50 mₑ. A heavier mass is only rough, and the interpolation's noise can make it far too light.", "The magnetic cell is 4 times as large as the crystal's primitive cell. That folds the bands, so the next band can be the same one, brought from another wavevector.", "The remaining notes are on the crystal's structure and ground state.", "r²SCAN can choose the wrong magnetic order, or give one to a crystal that really has none."], "caution": "Some of these results are doubtful; see the notes after them.", "values": {"electron_mass_mₑ": 4.7, "electron_masses_by_direction_mₑ": {"in the ab plane": 3.2, "along c": "over 50"}, "electron_density_of_states_mass_mₑ": 5.7, "effective_density_of_conduction_states_at_300_K_per_cm3": 3.4e+20, "distance_to_the_next_conduction_band_of_its_spin_eV": 0.48, "hole_mass_mₑ": 9.3, "hole_masses_by_direction_mₑ": {"in the ab plane": 6.2, "along c": "over 50"}, "hole_density_of_states_mass_mₑ": 8.9, "effective_density_of_valence_states_at_300_K_per_cm3": 6.7e+20, "distance_to_the_next_valence_band_of_its_spin_eV": 0.26}, "structure": {"cell": {"a": 5.064, "c": 6.829}, "sites": [["Cs", "1a", 0, 0, 0], ["Fe", "1d", "1/3", "2/3", 0.5], ["I", "1f", "2/3", "1/3", 0.5], ["O", "6l", 0.3882, 0.0021, 0.6571]], "relaxed_in": "r²SCAN", "starting_structure": "a calculated one from the Alexandria database"}, "ground_state": {"method": "r²SCAN", "program": "dft", "energy_above_hull_meV_per_atom": 39, "magnetic_order": "antiferromagnetic"}, "notes_on_the_results": {"notes": ["Electrons: 3.18 mₑ in the ab plane and 110 along c, with a harmonic mean of 4.69. Their density-of-states mass, with all bands and valleys, is 5.70 mₑ. At the edge's own wavevector, the next band of its spin lies 0.68 eV higher. Among the states within 0.1 eV of the edge, that vertical distance falls to about 0.48 eV.", "Holes: 6.20 mₑ in the ab plane and 3400 along c, with a harmonic mean of 9.29. Their density-of-states mass, with all bands and valleys, is 8.92 mₑ. At the edge's own wavevector, the next band of its spin lies 0.36 eV lower. Among the states within 0.1 eV of the edge, that vertical distance falls to about 0.26 eV.", "The gap of these bands, 0.17 eV, is well under HSE06's, 1.50, but HSE06 can overstate the gaps of such compounds, so either may be the nearer.", "The real crystal may be a metal, without these band edges.", "The remaining notes are on the crystal's structure and ground state.", "In its magnetic order, a distortion strains the crystal by up to 1.0% and shifts atoms by up to 0.08 Å, which is averaged out in the structure that is given.", "The ground state's band edges weren't searched for again with spin–orbit coupling, so its gap with that may be too wide.", "Without a U, the gap in r²SCAN of a compound with moments on an open d shell can be several times too narrow."], "on_the_method": {"known_error": "We have no test on magnets or on bands as narrow as its electrons' and holes', whose masses depend strongly on the functional, and whose real carriers often hop as small polarons."}}, "run_times": {"this_property": ["r²SCAN single point with band energies, 5 runs (36 atoms, 192 k-points, spin-polarised): from 82 s (bands at 33 k-points) to 7.4 min (bands at 320 k-points) on 16 vCPUs (AMD EPYC), summing to 26 min.", "BoltzTraP2, band interpolation and Boltzmann transport (36 atoms, 8 bands, 413 irreducible k-points): 5 s on 4 vCPUs (AMD EPYC).", "Together these used 6.9 vCPU-hours."]}}